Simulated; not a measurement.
{"formula": "CaLaBiFeO6", "space_group": "Pc", "property": "magnetic moments under pressure", "method": {"name": "r²SCAN+U (U = 2.5 eV on Fe), from cells of slightly less and more volume with the shape and atoms relaxed, at 0 K", "program": "dft", "known_error": "In our tests of r²SCAN on three strongly magnetic metals, the net moment's fall with pressure was within 12% of the measured one in two of them, but three times too small in YFe₂, and in 29 crystals whose d ln m/d ln V was 1 or more, another meta-GGA found no magnetic order in half, and typically differed by a factor of two in the rest."}, "notes": ["The values leave out spin–orbit coupling.", "The remaining notes are on the crystal's structure and ground state.", "r²SCAN+U can choose the wrong magnetic order, or give one to a crystal that really has none."], "caution": "The crystal's structure or ground state is in some doubt; see the notes after the results.", "values": {"log_moment_slope_with_log_volume": 0.11, "hydrostatic_bulk_modulus_GPa": 148}, "structure": {"cell": {"a": 5.639, "b": 5.856, "c": 9.847, "beta": 124.48}, "sites": [["Ca", "2a", 0, 0.1933, 0], ["La", "2a", 0.4695, 0.3031, 0.501], ["Bi", "2a", 0.732, 0.2469, 0.2497], ["Fe", "2a", 0.2333, 0.2488, 0.752], ["O", "2a", -0.0012, 0.4386, 0.8063], ["O", "2a", 0.1057, 0.0339, 0.3119], ["O", "2a", 0.3577, 0.4593, 0.1926], ["O", "2a", 0.4675, 0.0604, 0.6976], ["O", "2a", 0.5825, 0.2893, 0.9878], ["O", "2a", 0.8933, 0.2045, 0.5146]], "relaxed_in": "r²SCAN+U (U = 2.5 eV on Fe)", "starting_structure": "a calculated one from the Alexandria database"}, "ground_state": {"method": "r²SCAN+U", "program": "dft", "energy_above_hull_meV_per_atom": 85, "magnetic_order": "ferromagnetic"}, "notes_on_the_results": {"notes": ["With 2% less and more volume (steps of 0.02 in ln V), and the shape and atoms relaxed, in the same magnetic order, the pressure changes by +3.10 and −2.84 GPa, which is a bulk modulus of 148 GPa. Each 1% of volume changes a by 0.32%, b by 0.30% and c by 0.36%, and the angles too.", "The integral of the spin density's size, which is 0.49 μB per atom, changes by −0.23% when squeezed and by +0.22% when stretched, so d ln m/d ln V is 0.11. The net moment doesn't change.", "The remaining notes are on the crystal's structure and ground state.", "The crystal comes out as a metal with its U, which suits insulators: a U favours moments, and an order of charges or orbitals that would open a gap can be missed."]}, "run_times": {"this_property": ["r²SCAN+U relaxation in a fixed cell, 9 runs (20 atoms, 350 k-points, spin-polarised): from 75 s (3 steps) to 4.3 min (4 steps) on 16 vCPUs, summing to 25 min."]}}